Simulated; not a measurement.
{"formula": "In6Bi", "space_group": "R-3", "property": "surface energy and work function", "of": {"face": "(1 0 -1 1)", "termination": "In, with In at 0.09 Å and In at 0.42 Å beneath it as cut"}, "method": {"name": "r²SCAN on a slab", "program": "dft", "known_error": "In our r²SCAN tests, work functions were 0.2 eV too low on average and up to 0.7 (37 faces of 16 crystals), and five elements' mean surface energies within 21% of measurement; compounds' are untested."}, "notes": ["The surface stress is rough: in our test on one face of a metal, it went from 0.8 to 1.9 N/m with the mesh and the thickness.", "The cut breaks 17.3 In–In (3.16 to 3.45 Å) and 1.6 Bi–Bi (3.16 Å) bonds per nm², for the two new faces together.", "The slab is bare and stoichiometric. A learned potential (PET-OMat) chose its cut and starting positions, from which r²SCAN relaxed it, with its middle held. A reconstruction may have been missed, and no other thickness was tried.", "The values leave out spin–orbit coupling."], "caution": "Some of these results are doubtful; see the notes after them.", "structure": {"cell": {"a": 14.603, "c": 3.164}, "sites": [["In", "18f", 0.0564, 0.2489, 1.0423], ["Bi", "3a", 0, 0, 0]], "relaxed_in": "r²SCAN", "starting_structure": "a calculated one from the Alexandria database", "slab": {"atoms": 28, "thickness_A": 12.3, "surface_cell": {"a": 8.5, "b": 8.5, "gamma": 118.5}}}, "values": {"surface_energy_J_per_m2": 0.37, "work_function_eV": 3.92, "tensile_surface_stress_averaged_over_directions_N_per_m": 0.6, "outer_atoms_move_out_from_slab_middle_A": {"In": -0.23}}, "ground_state": {"method": "r²SCAN", "program": "dft", "energy_above_hull_meV_per_atom": 52, "magnetic_order": "none"}, "notes_on_the_results": {"notes": ["The atoms of so soft a crystal can stay where the learned potential left them, with forces under the limit, so the outer atoms' moves are unsure.", "The remaining notes are on the crystal's structure and ground state.", "The crystal's relaxation moved far from the starting structure."]}, "run_times": {"this_property": ["The learned potential PET-OMat, first guess at the structure, which DFT may not use (7 atoms): 12 s on 4 vCPUs (AMD EPYC).", "The learned potential PET-OMat, screening and relaxations of candidate slabs, 3 runs (at most 112 atoms): from 52 s (1 face) to 4.3 min (14 faces) on 16 vCPUs, summing to 6.5 min.", "r²SCAN relaxation in a fixed cell, 6 runs (cell with vacuum): from 41 s (28 atoms, 25 k-points, 8 steps) to 4.1 min (28 atoms, 36 k-points, 10 steps) on 16 vCPUs, summing to 12 min.", "r²SCAN single point, 10 runs: from 23 s (7 atoms, 1,078 k-points) to 2.3 min (28 atoms, 72 k-points, cell with vacuum) on 16 vCPUs, summing to 10 min.", "Together these used 7.7 vCPU-hours.", "These runs were for 6 cuts of its faces together."]}}